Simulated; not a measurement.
{"formula": "Ti10GaSb5", "space_group": "I422", "property": "Mössbauer parameters", "of": {"nucleus": "121Sb"}, "method": {"name": "r²SCAN", "program": "dft", "known_error": "In our tests its isomer shifts missed 16 measured ones by 0.5 mm/s on average, and its quadrupole couplings missed 83 measured ones of various elements, three of them Sb's, by 10% in the median."}, "notes": ["The parameters are for atoms at rest. Velocities are for the γ ray of 37.13 keV. The coupling is eQVzz, for the ground level's tabulated quadrupole moment Q of −543 mb (Stone, IAEA, INDC(NDS)-0833, 2021). A site's number counts its element's sites in the structure's order.", "The hyperfine field rests on the calculated magnetic order, leaves out its orbital and dipolar parts, and isn't given as a value. At Sb in Pd₂MnSb it was 15% too large (Phys. Rev. C 13, OSTI 7362589).", "The isomer shift is against InSb, from the density at the nucleus by a straight line that is fitted to the measured shifts of 16 sites. In our tests that line put InSb itself at +0.47 mm/s, and not at zero. How well it ranks similar crystals hasn't been tested.", "Spin–orbit coupling is left out, which can move the gradients at and beside Sb. In our tests it moved some heavy elements' by next to nothing, and Bi's in Bi₂Se₃ by over half.", "The gradients are those of the magnetic state, whose order, uneven filling of the orbitals or slight distortion can give a site a gradient or an asymmetry that the structure's symmetry forbids."], "caution": "The crystal's structure or ground state is in some doubt; see the notes after the results.", "structure": {"cell": {"a": 10.468, "c": 5.283}, "sites": [["Ti", "4c", 0, 0.5, 0], ["Ti", "16k", 0.0756, 0.222, 0.2414], ["Ga", "2a", 0, 0, 0], ["Sb", "2b", 0, 0, 0.5], ["Sb", "8j", 0.1636, 0.6636, 0.25]], "relaxed_in": "r²SCAN", "starting_structure": "a guess, made by putting other elements into another crystal's structure, and relaxing or resizing it with learned potentials"}, "values": {"sites": {"Sb1": {"isomer_shift_mm_per_s": 2.28, "quadrupole_coupling_mm_per_s": -5.22, "Vzz_1e21_V_per_m2": 11.9, "asymmetry": 0, "Vzz_axis": "along c (towards a neighbouring Ga)", "contact_hyperfine_field_T": null}, "Sb2": {"isomer_shift_mm_per_s": 2.3, "quadrupole_coupling_mm_per_s": -5.9, "Vzz_1e21_V_per_m2": 13.5, "asymmetry": 0.61, "Vzz_axis": "at 62° to its shortest bond (to Ti)", "contact_hyperfine_field_T": null}}, "mean_isomer_shift_mm_per_s": 2.3}, "ground_state": {"method": "r²SCAN", "program": "dft", "energy_above_hull_meV_per_atom": 0, "magnetic_order": "ferromagnetic", "kind_of_order_is_decided_in_this_method": false}, "notes_on_the_results": {"notes": ["At Sb1 the calculation gives a contact hyperfine field of −4.9 T, counted as positive along the crystal's net spin moment.", "At Sb2 the calculation gives a contact hyperfine field of −0.9 T, counted as positive along the crystal's net spin moment.", "By Löwdin's projections, Sb1's valence shell holds 1.42 s and 3.73 p electrons, of which the p orbital along the axis of Vzz holds 1.08 electrons, and the two across it 1.33 each on average; Sb2's valence shell holds 1.51 s and 3.86 p electrons, of which the p orbital along the axis of Vzz holds 1.25 electrons, and the two across it 1.31 each on average. These counts move charge from anions to cations, so they compare only between sites with like neighbours, and to about 0.03 electron. In our tests such counts followed large changes of a gradient, but not always those of about 10%. In a few test crystals an s electron was worth about −19 mm/s of shift, and a p electron +1.", "The remaining notes are on the crystal's structure and ground state.", "The magnetic order is undecided, since the lowest states are too close to rank with confidence. DFT often gives a metal weak moments that the real one lacks, so this one's may not be real."]}, "run_times": {"this_property": ["r²SCAN single point with electric field gradients, 2 runs (16 atoms, spin-polarised): 55 s (320 k-points) and 89 s (648 k-points) on 16 vCPUs (AMD EPYC).", "r²SCAN single point (16 atoms, 320 k-points, spin-polarised): 2.9 min on 16 vCPUs (Intel Xeon).", "Together these used 84 vCPU-minutes."]}}